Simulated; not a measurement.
{"formula": "Cu2MgSiS4", "space_group": "Pmn2_1", "property": "the gap and the moments in a hybrid functional", "method": {"name": "a hybrid functional, starting from the crystal as relaxed in r²SCAN", "program": "dft", "settings": {"hybrid": "B3LYP"}, "run_in": "B3LYP", "as_run": ["The DFT code calculated the crystal as relaxed in r²SCAN, with no atom moved, in B3LYP, which has 20% exact exchange at every range, with parameters fitted to molecules."], "in_general": "Bands and any moments are made self-consistent in the hybrid from the ground state's magnetic order, with atoms held and without spin–orbit coupling. The less a crystal screens, the more exact exchange it needs. In our tests against 125 nonmagnetic solids' measured gaps, HSE06 was mostly nearer where PBE0 gave under 5 eV, which averaged 0.5 too wide. PBE0 was nearer above. Beyond 6.5 eV both fell short. The DFT code gives the levels and the moments, and our own scripts find the band edges among them."}, "notes": ["The DFT code calculated the crystal as relaxed in r²SCAN, with no atom moved, in B3LYP, which has 20% exact exchange at every range, with parameters fitted to molecules."], "structure": {"cell": {"a": 7.543, "b": 6.406, "c": 6.17}, "sites": [["Cu", "4b", 0.2479, 0.1766, 0], ["Mg", "2a", 0, 0.3439, 0.4897], ["Si", "2a", 0, 0.678, 0.9919], ["S", "2a", 0, 0.3587, 0.889], ["S", "2a", 0, 0.6953, 0.3389], ["S", "4b", 0.2284, 0.8379, 0.8691]], "relaxed_in": "r²SCAN", "starting_structure": "a measured one from the Crystallography Open Database"}, "values": {"band_gap_by_B3LYP_in_eV": 3.43}, "notes_on_the_results": {"notes": ["Band gap (B3LYP): 3.43 eV, direct, at Γ. r²SCAN's own gap is 2.22 eV, and direct."]}, "run_times": {"this_calculation": ["B3LYP single point with band energies (16 atoms, 36 k-points, bands at 6 k-points): 51 s on 16 vCPUs (AMD EPYC)."]}}